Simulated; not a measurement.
{"formula": "NiCuAuZn", "space_group": "Pmmm", "property": "Mössbauer parameters", "of": {"nucleus": "197Au"}, "method": {"name": "r²SCAN", "program": "dft", "known_error": "Those of linear gold(I) were 11 to 38% too small, and those of square-planar gold(III) up to 1.9 mm/s off, most of all where the measured one is near zero."}, "notes": ["Spin–orbit coupling is left out, which can move the gradients at and beside Au. In our tests it moved some heavy elements' by next to nothing, and Bi's in Bi₂Se₃ by over half.", "The line was fitted to shifts from −1.47 to +2.45 mm/s, so one outside that range may be further off."], "values": {"sites": {"Au": {"isomer_shift_mm_per_s": null, "quadrupole_splitting_mm_per_s": 1.65, "Vzz_1e21_V_per_m2": 14.4, "asymmetry": 0.71, "Vzz_axis": "along a"}}}, "structure": {"cell": {"a": 3.686, "b": 3.716, "c": 3.827}, "sites": [["Ni", "1a", 0, 0, 0], ["Cu", "1d", 0.5, 0, 0.5], ["Au", "1g", 0, 0.5, 0.5], ["Zn", "1f", 0.5, 0.5, 0]], "relaxed_in": "r²SCAN", "starting_structure": "a calculated one from the Alexandria database"}, "ground_state": {"method": "r²SCAN", "program": "dft", "energy_above_hull_meV_per_atom": 15, "magnetic_order": "none"}, "notes_on_the_results": {"notes": ["The parameters are for atoms at rest. Velocities are for the γ ray of 77.3 keV. The splitting has the sign of eQVzz, for the ground level's tabulated quadrupole moment Q of +547 mb (Stone, IAEA, INDC(NDS)-0833, 2021).", "At Au the isomer shift comes out as +3.02 mm/s.", "By Löwdin's projections in the DFT code, Au's d orbitals hold 9.73 electrons, and dxy + dx²−y² − (dxz + dyz)/2 − dz² is −0.01, with z along the axis of Vzz. These counts move charge from anions to cations, so they compare only between sites with like neighbours, and to about 0.03 electron. A positive imbalance makes Vzz more positive, but uneven p orbitals, which aren't counted, often outweigh it.", "The isomer shift is against a source in Pt, from the density at the nucleus by a straight line that is fitted to the measured shifts of 12 sites. It misses those by nearly a fifth of their range, so the shift isn't given as a value."]}, "run_times": {"this_property": ["r²SCAN single point with electric field gradients (4 atoms, 19,404 k-points): 44 s on 16 vCPUs (Intel Xeon).", "r²SCAN single point with electric field gradients on a coarser k-mesh as a check (4 atoms, 7,200 k-points): 32 s on 4 vCPUs (Intel Xeon).", "r²SCAN single point (4 atoms, 4,056 k-points): 54 s on 4 vCPUs (AMD EPYC).", "Together these used 17 vCPU-minutes."]}}